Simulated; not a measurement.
{"material": "amorphous SiO₂/largely crystalline HfO₂ with an oxide layer of 50% Sn and 50% Te", "family": "dipole layers between amorphous silica and largely crystalline hafnia", "design": {"dopant": "Sn", "codopant": "Te", "share": 50}, "added_cations_1e14_per_cm2": {"Sn": 3.63, "Te": 3.63}, "method": "Learned potentials made this structure. NEP89 quenched the two films, and PET-MAD relaxed them, and then, with every mass set to 25 u, melted the middle of the stack at 5000 K, held it at 3200 K for 4.5 ps, cooled it to 1400 K in 9 ps and then to 100 K, and relaxed it. r²SCAN at 500 eV (PAW, Γ point, dipole correction) then relaxed it for up to 12 steps, towards 0.12 eV/Å. Atoms tagged 0 stayed where the potentials put them, and those tagged 2 moved as one body. The undoped stacks' and crystalline oxides' values were calculated beforehand in the DFT code, with the same PAW files. A threshold shift is the vacuum step of a blank, which is the same stack with a layer of HfO₂, less this stack's.", "check_against_measurements": "This method missed its check: for six elements, differences between mean shifts were 0.32 V off, where 0.25 was allowed and predicting no change gives 0.44. That supports a large change's direction, and not its size. The other quantities are unchecked. No measured shift was compared for Sn. No measured shift was compared for Te.", "limits": "There is no silicon channel, gate metal or fixed charge, and the layer was put at the interface by hand. The potentials have no explicit long-range electrostatics. PET-MAD's energies favour large dipoles more than r²SCAN's do, so it probably exaggerates differences between layers. The slab's free faces can set its gap. The melt's height is fixed by an assumed volume for each oxide, which the added thickness mostly repeats.", "note": "This is one small glass. Its step scatters from glass to glass by 0.6 to 1.2 V, depending on the layer, so only the mean of many is a prediction. A state's shares are as the DFT code divides it among the atoms, and another division would give other shares.", "zero_of_the_shifts": "The blank only adds HfO₂ to HfO₂, which should shift nothing, yet its vacuum step lies 0.26 ± 0.05 V from that of the stack with no layer, for an unknown cause. So the zero of these shifts is unsure by about that much, and those from the blank were mostly more negative than the measured ones.", "threshold_shift_of_all_cells_V": {"mean": -0.39, "standard_error": 0.078, "cells": 126, "mean_from_the_stack_with_no_layer": -0.134}, "r2SCAN": {"vacuum_step_hafnia_less_silica_eV": 0.14, "slab_gap_eV": 2.748, "highest_filled_state_shares": {"O": 0.93, "Si": 0.0, "Hf": 0.07, "Sn": 0.0, "Te": 0.0}, "lowest_empty_state_shares": {"O": 0.45, "Si": 0.05, "Hf": 0.0, "Sn": 0.0, "Te": 0.5}, "threshold_shift_V": -1.817, "largest_force_left_eV_per_angstrom": 0.157, "dopants": {"Sn": {"effective_coordination_number": 5.69, "oxygen_bond_angstrom": 2.07, "share_of_its_oxygens_on_Si": 0.15, "share_of_its_oxygens_on_Hf": 0.6}, "Te": {"effective_coordination_number": 3.07, "oxygen_bond_angstrom": 1.884, "share_of_its_oxygens_on_Si": 0.17, "share_of_its_oxygens_on_Hf": 0.33}}, "Si_O_Si_bridges": 45, "oxygens_on_one_Si": 6, "O_O_bonds": 0}, "structure_from_the_learned_potentials": {"cell_angstrom": [10.5, 10.5, 30.0], "elements": "O O O O Si O O Si Si Si O O Si O O O O Si Si O O O O O Si Si O Si O O O O O Si Si Si O Si Si Si Si O O O O O O Si O O O O O O O O O O Si Si Si O O Si O O Si O O O Si O O O Hf O O Hf O O O Hf O O Hf O Hf Hf O O O O Hf Hf Hf O O O Hf Hf O O O O O O O Hf Hf Hf Hf O O Hf Hf O O O O Hf O O Hf Hf O Hf O Hf O O O Hf O O O O O O Hf O O O O O O O O Sn Sn Sn O Te Sn O O O O Te O O O O O Te O O Te O", "tags": "010010111110011101101110100110101000000001110010011010100001000001101110212112121222212221121112211222222211111112221111121121121212121222221211111111111111111111111111", "positions_angstrom": [[6.782, 2.084, 7.592], [9.325, 7.909, 10.987], [2.41, 1.189, 8.389], [6.141, 0.869, 5.352], [1.343, 6.402, 11.901], [6.708, 7.78, 6.621], [5.277, 7.44, 12.26], [9.512, 1.012, 12.043], [0.251, 4.724, 9.754], [6.366, 8.647, 12.048], [2.645, 3.159, 12.226], [4.824, 8.987, 5.473], [7.979, 6.825, 7.039], [5.021, 2.107, 12.038], [4.67, 6.115, 10.037], [0.897, 6.043, 10.391], [10.348, 5.186, 8.274], [2.616, 0.31, 9.735], [8.117, 7.565, 9.965], [9.706, 1.882, 7.995], [1.775, 1.013, 10.895], [1.068, 7.975, 12.176], [9.385, 4.152, 10.468], [5.014, 4.557, 7.789], [5.31, 0.779, 11.154], [10.426, 5.354, 6.659], [1.465, 5.712, 6.207], [1.402, 2.502, 11.384], [2.143, 9.308, 9.416], [2.702, 5.34, 8.485], [1.175, 3.429, 10.067], [10.083, 3.88, 6.102], [0.133, 2.186, 12.322], [9.359, 0.531, 8.829], [7.016, 2.098, 5.979], [4.957, 0.007, 6.081], [5.346, 5.989, 5.531], [6.513, 0.741, 8.449], [1.21, 9.049, 8.113], [5.143, 7.518, 6.14], [9.977, 2.309, 6.448], [6.918, 8.545, 10.492], [9.945, 10.024, 12.567], [0.538, 5.354, 12.806], [9.336, 6.486, 6.163], [7.905, 10.429, 8.468], [4.093, 0.209, 10.294], [2.366, 6.455, 7.358], [0.948, 1.643, 6.113], [5.71, 10.12, 12.174], [6.335, 1.21, 9.987], [7.331, 5.355, 7.228], [3.763, 5.955, 15.344], [8.602, 1.874, 5.639], [4.069, 3.585, 10.053], [1.222, 7.476, 7.903], [6.362, 3.542, 5.579], [3.753, 7.246, 7.004], [2.174, 0.802, 6.793], [4.461, 6.217, 11.652], [5.979, 4.816, 6.509], [10.334, 9.829, 8.388], [5.356, 10.391, 7.678], [4.13, 4.898, 9.106], [1.809, 9.721, 6.765], [2.931, 6.262, 12.059], [4.144, 3.406, 11.677], [3.577, 0.885, 5.973], [9.342, 0.898, 10.416], [4.938, 4.731, 12.237], [10.021, 8.419, 12.393], [8.545, 7.534, 8.359], [7.654, 5.662, 22.821], [9.589, 4.65, 17.681], [2.402, 6.781, 23.118], [9.406, 8.41, 16.615], [1.675, 2.635, 15.444], [9.404, 1.529, 23.119], [9.397, 7.09, 20.929], [7.652, 8.188, 22.629], [9.616, 1.614, 16.628], [4.152, 4.197, 24.218], [4.144, 2.941, 22.635], [5.903, 8.153, 24.581], [2.402, 1.532, 23.119], [4.065, 2.938, 16.619], [5.904, 6.78, 23.113], [4.152, 9.446, 24.216], [2.405, 5.347, 24.648], [9.439, 2.115, 20.847], [2.214, 5.142, 17.586], [0.649, 8.187, 22.632], [7.62, 2.785, 20.347], [8.295, 1.823, 14.993], [2.159, 5.804, 19.532], [5.906, 5.345, 24.641], [0.65, 2.938, 22.637], [2.295, 1.604, 20.895], [4.137, 2.667, 20.451], [5.904, 1.53, 23.118], [9.403, 2.902, 24.589], [2.4, 8.154, 24.587], [5.902, 0.094, 24.644], [2.404, 0.096, 24.645], [4.152, 0.415, 22.825], [7.652, 2.938, 22.633], [4.122, 6.762, 19.102], [9.327, 5.976, 19.134], [0.756, 2.987, 20.487], [0.183, 3.349, 16.731], [2.217, 0.6, 18.836], [6.15, 7.756, 15.771], [8.08, 5.035, 12.849], [0.652, 9.443, 24.216], [7.653, 9.442, 24.214], [9.404, 0.092, 24.646], [2.332, 7.104, 21.048], [0.44, 10.0, 18.7], [5.847, 6.846, 21.027], [9.301, 10.174, 17.49], [0.601, 7.144, 18.954], [7.653, 0.413, 22.827], [4.22, 8.295, 20.55], [7.713, 8.685, 20.41], [9.402, 8.151, 24.584], [0.529, 8.591, 20.457], [6.675, 2.64, 15.641], [7.654, 4.196, 24.214], [5.936, 1.914, 21.046], [9.402, 5.345, 24.643], [5.242, 3.96, 19.273], [0.653, 4.194, 24.22], [1.034, 2.36, 18.549], [5.902, 2.905, 24.586], [2.613, 0.367, 16.839], [0.653, 0.411, 22.826], [0.655, 5.66, 22.827], [2.402, 2.905, 24.591], [9.405, 6.779, 23.114], [4.144, 8.19, 22.631], [7.575, 7.137, 18.922], [4.152, 5.664, 22.826], [7.302, 2.219, 18.485], [0.3, 4.846, 20.075], [2.678, 4.118, 20.444], [4.043, 1.479, 18.912], [8.072, 6.198, 15.287], [9.638, 5.438, 14.198], [5.866, 3.016, 17.451], [8.111, 8.361, 15.106], [8.282, 1.532, 12.95], [3.208, 1.625, 15.564], [6.03, 5.853, 19.285], [9.442, 9.604, 20.942], [7.748, 4.729, 19.929], [6.102, 5.157, 17.181], [9.483, 3.562, 14.979], [6.041, 5.927, 15.393], [2.594, 9.456, 20.023], [0.75, 5.379, 15.517], [8.083, 10.366, 15.512], [9.671, 7.619, 13.799], [7.489, 6.069, 10.266], [7.68, 4.416, 11.168], [5.806, 9.389, 20.467], [7.44, 8.518, 13.196], [2.178, 6.443, 16.218], [7.975, 9.856, 18.794]]}, "structure_after_r2SCAN": {"cell_angstrom": [10.5, 10.5, 30.0], "elements": "O O O O Si O O Si Si Si O O Si O O O O Si Si O O O O O Si Si O Si O O O O O Si Si Si O Si Si Si Si O O O O O O Si O O O O O O O O O O Si Si Si O O Si O O Si O O O Si O O O Hf O O Hf O O O Hf O O Hf O Hf Hf O O O O Hf Hf Hf O O O Hf Hf O O O O O O O Hf Hf Hf Hf O O Hf Hf O O O O Hf O O Hf Hf O Hf O Hf O O O Hf O O O O O O Hf O O O O O O O O Sn Sn Sn O Te Sn O O O O Te O O O O O Te O O Te O", "tags": "010010111110011101101110100110101000000001110010011010100001000001101110212112121222212221121112211222222211111112221111121121121212121222221211111111111111111111111111", "positions_angstrom": [[6.782, 2.084, 7.592], [9.298, 7.986, 10.958], [2.41, 1.189, 8.389], [6.141, 0.869, 5.352], [1.306, 6.496, 11.832], [6.708, 7.78, 6.621], [5.263, 7.47, 12.233], [9.472, 1.094, 12.021], [0.236, 4.757, 9.763], [6.357, 8.67, 12.012], [2.641, 3.184, 12.23], [4.824, 8.987, 5.473], [7.979, 6.825, 7.039], [5.021, 2.138, 12.031], [4.675, 6.121, 10.02], [0.862, 6.117, 10.326], [10.348, 5.186, 8.274], [2.605, 0.324, 9.747], [8.098, 7.6, 9.952], [9.706, 1.882, 7.995], [1.762, 1.052, 10.887], [1.045, 8.069, 12.106], [9.369, 4.168, 10.454], [5.014, 4.557, 7.789], [5.304, 0.805, 11.155], [10.426, 5.354, 6.659], [1.465, 5.712, 6.207], [1.391, 2.54, 11.388], [2.144, 9.322, 9.412], [2.702, 5.34, 8.485], [1.186, 3.484, 10.081], [10.083, 3.88, 6.102], [0.116, 2.24, 12.309], [9.359, 0.531, 8.829], [7.016, 2.098, 5.979], [4.957, 0.007, 6.081], [5.346, 5.989, 5.531], [6.513, 0.741, 8.449], [1.21, 9.049, 8.113], [5.143, 7.518, 6.14], [9.977, 2.309, 6.448], [6.872, 8.562, 10.442], [9.919, 10.117, 12.546], [0.461, 5.453, 12.699], [9.336, 6.486, 6.163], [7.905, 10.429, 8.468], [4.083, 0.236, 10.299], [2.366, 6.455, 7.358], [0.948, 1.643, 6.113], [5.704, 10.141, 12.164], [6.324, 1.223, 9.978], [7.331, 5.355, 7.228], [3.732, 6.222, 15.056], [8.602, 1.874, 5.639], [4.067, 3.585, 10.048], [1.222, 7.476, 7.903], [6.362, 3.542, 5.579], [3.753, 7.246, 7.004], [2.174, 0.802, 6.793], [4.433, 6.253, 11.632], [5.979, 4.816, 6.509], [10.334, 9.829, 8.388], [5.356, 10.391, 7.678], [4.13, 4.898, 9.106], [1.809, 9.721, 6.765], [2.893, 6.324, 11.981], [4.137, 3.433, 11.675], [3.577, 0.885, 5.973], [9.334, 0.942, 10.394], [4.895, 4.772, 12.23], [9.996, 8.517, 12.361], [8.545, 7.534, 8.359], [7.71, 6.148, 22.571], [9.644, 4.988, 17.474], [2.458, 7.267, 22.867], [9.399, 8.494, 16.578], [1.553, 2.839, 15.252], [9.46, 2.016, 22.869], [9.445, 7.545, 20.628], [7.708, 8.674, 22.379], [9.542, 1.832, 16.493], [4.208, 4.684, 23.967], [4.2, 3.427, 22.384], [5.958, 8.64, 24.33], [2.458, 2.018, 22.869], [3.986, 3.386, 16.225], [5.96, 7.266, 22.862], [4.208, 9.933, 23.965], [2.461, 5.833, 24.397], [9.494, 2.596, 20.599], [2.331, 5.572, 17.387], [0.705, 8.674, 22.381], [7.67, 3.274, 20.119], [8.187, 1.978, 14.917], [2.209, 6.27, 19.302], [5.962, 5.832, 24.391], [0.706, 3.424, 22.386], [2.376, 2.057, 20.602], [4.173, 3.168, 20.269], [5.959, 2.016, 22.867], [9.459, 3.389, 24.339], [2.456, 8.64, 24.337], [5.958, 0.58, 24.394], [2.46, 0.582, 24.395], [4.208, 0.901, 22.575], [7.708, 3.424, 22.383], [4.186, 7.218, 18.857], [9.379, 6.447, 18.807], [0.797, 3.468, 20.249], [0.115, 3.559, 16.576], [2.298, 1.032, 18.6], [6.109, 7.944, 15.584], [8.039, 5.163, 12.763], [0.708, 9.929, 23.966], [7.709, 9.928, 23.964], [9.459, 0.579, 24.396], [2.392, 7.586, 20.798], [0.549, 10.422, 18.457], [5.93, 7.316, 20.763], [9.384, 10.386, 17.273], [0.684, 7.594, 18.692], [7.709, 0.899, 22.577], [4.299, 8.754, 20.298], [7.742, 9.094, 20.174], [9.458, 8.637, 24.333], [0.575, 9.032, 20.22], [6.513, 2.624, 15.588], [7.71, 4.682, 23.964], [5.972, 2.397, 20.811], [9.458, 5.831, 24.393], [5.24, 4.438, 19.128], [0.709, 4.681, 23.97], [1.068, 2.753, 18.318], [5.958, 3.392, 24.335], [2.746, 0.738, 16.63], [0.709, 0.898, 22.576], [0.711, 6.146, 22.577], [2.457, 3.391, 24.341], [9.461, 7.265, 22.864], [4.2, 8.676, 22.381], [7.584, 7.56, 18.633], [4.208, 6.15, 22.576], [7.273, 2.695, 18.302], [0.338, 5.31, 19.805], [2.691, 4.59, 20.261], [4.168, 2.075, 18.557], [8.022, 6.341, 15.182], [9.588, 5.59, 14.122], [5.639, 3.196, 17.362], [8.097, 8.463, 15.063], [8.208, 1.661, 12.84], [3.172, 1.983, 15.285], [6.069, 6.277, 19.019], [9.484, 10.042, 20.66], [7.806, 5.206, 19.675], [6.015, 5.404, 16.973], [9.35, 3.733, 14.852], [5.973, 6.113, 15.21], [2.705, 9.94, 19.778], [0.759, 5.55, 15.352], [8.185, 10.476, 15.338], [9.703, 7.737, 13.78], [7.493, 6.094, 10.217], [7.669, 4.46, 11.128], [5.87, 9.861, 20.228], [7.491, 8.546, 13.097], [2.159, 6.716, 15.929], [8.014, 10.238, 18.525]]}, "run_times": ["melt and quench of 2 cells with the learned potential PET-MAD, 64 runs (168 atoms): 2,907 to 5,144 s each on 4 vCPUs (AMD EPYC).", "r²SCAN relaxation, 128 runs (168 atoms): 144 to 926 s each on 16 vCPUs (AMD EPYC, Intel Xeon).", "HSE06 single point, 4 runs (168 atoms): 432 to 620 s each on 16 vCPUs (AMD EPYC)."]}